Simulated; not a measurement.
{"formula": "Ni2FeGa", "space_group": "I4/mmm", "property": "plasma frequency and Fermi velocity", "method": {"name": "r²SCAN", "program": "The DFT code and BoltzTraP2 26.3.1", "known_error": "In our tests on 28 metals, its plasma frequencies missed the measured ones by 13% in the median and were mostly too high, most of all in the magnets Fe and FeSn, at 1.7 and 2.6 times the measured."}, "notes": ["BoltzTraP2 interpolated the bands from 380 irreducible k-points. The sums over the Fermi surface are at 300 K, without spin–orbit coupling. The plasma frequency is Drude's, unscreened. All electrons are taken to have one mean free path λ, which isn't calculated. Correlations that make electrons heavier are left out.", "These are the figures of the magnetic order that is given, and can change much with that order.", "The remaining notes are on the crystal's structure and ground state.", "r²SCAN puts the magnetic metals Cr, Fe and Co too low in energy beside many of their compounds, so one that has been made can seem unstable, most of all where that element is among its competing phases.", "r²SCAN can give a metal moments that are too large, or that the real one lacks, and can choose the wrong order."], "values": {"plasma_frequency_eV": 6.52, "rms_fermi_velocity_1e5_m_per_s": 3.81, "resistivity_times_mean_free_path_1e-16_ohm_m2": 8.23, "lowest_plasma_frequency_eV": 6.42, "highest_plasma_frequency_eV": 6.72, "resistivity_times_mean_free_path_along_best_axis_1e-16_ohm_m2": 7.96, "resistivity_times_mean_free_path_along_worst_axis_1e-16_ohm_m2": 8.38, "spin_polarisation_of_current_percent": 87}, "structure": {"cell": {"a": 3.804, "c": 6.445}, "sites": [["Ni", "4d", 0, 0.5, 0.25], ["Fe", "2a", 0, 0, 0], ["Ga", "2b", 0, 0, 0.5]], "relaxed_in": "r²SCAN", "starting_structure": "a calculated one from the Alexandria database"}, "ground_state": {"method": "r²SCAN", "program": "dft", "energy_above_hull_meV_per_atom": 24, "magnetic_order": "ferromagnetic"}, "notes_on_the_results": {"notes": ["The plasma frequency is 6.42 eV in the ab plane and 6.72 along c, with a root mean square of 6.52.", "The resistivity times λ is 8.38 × 10⁻¹⁶ Ω m² in the ab plane and 7.96 along c, with a harmonic mean of 8.23.", "The mean plasma frequency is 6.31 eV for the majority spin and 1.65 eV for the minority spin, which add in squares. In these sums the two spins have 0.16 and 1.15 states per eV and atom, with root-mean-square velocities of 10.6 and 1.03 × 10⁵ m/s. With one relaxation time, the current's spin polarisation is 87%, in favour of the majority spin."]}, "run_times": {"this_property": ["r²SCAN single point with band energies, 3 runs (4 atoms, 4,500 k-points, spin-polarised): from 10 s (bands at 163 k-points) to 14 s (bands at 320 k-points) on 16 vCPUs (AMD EPYC), summing to 37 s.", "BoltzTraP2, band interpolation and Boltzmann transport, 2 runs (4 atoms, 7 bands): 20 s (380 irreducible k-points) and 23 s (163 irreducible k-points) on 4 vCPUs (Intel Xeon).", "Together these used 13 vCPU-minutes."]}}